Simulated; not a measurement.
{"formula": "RbCr5S8", "space_group": "C2/m", "property": "lattice thermal conductivity", "of": {"temperature_K": 600}, "method": {"name": "the phonons' Boltzmann equation with three-phonon, four-phonon and isotope scattering but none by spins, and wave-like tunnelling between branches, on forces from r²SCAN", "program": "The DFT code, phono3py 4.13 and FourPhonon 1.3, with our own scripts for the force constants", "known_error": "In our test of r²SCAN near 300 K on 44 crystals that are bonded in three dimensions, it lay typically 13% above single crystals' measured values and 50% above polycrystals', and one in ten was off by a factor of 2. None of those was a metal or a magnet, or held hydrogen."}, "notes": ["The conductivity is a mean over directions, for the perfect lattice as it is at 0 K, whether or not that survives to this temperature.", "The force constants were fitted to the forces in 50 randomly displaced supercells, with Born charges found by perturbation theory with PBEsol+U, on the crystal as relaxed in that, with a U of 2.8 eV on Cr.", "The forces are those of the antiferromagnetic state that was calculated, at 0 K. Heat that the spins carry is left out, and so is their scattering of phonons. That scattering would lower the lattice's part, above all where the spins are disordered. In our test at 300 K, MnF₂, MnO and MnTe, and NiO and Fe₂O₃ with a U, came out at 0.7 to 1.4 times their measured conductivities, but Cr₂O₃ at 3.4 times.", "The strongest bonds set the cubic forces' share, which says little of a loosely held atom.", "The carriers' medians are weighted by the heat that each mode carries, and that of the free path needn't be the product of the other two. These medians follow whichever modes still carry the heat, so more scattering can raise them.", "The carriers' speed along a direction is only its part that way, and the figures that name no direction are of the mean.", "Branches are counted from the lowest at each wavevector.", "The phonons' mesh has 630 wavevectors, and a listed mode's share of the heat is that of all its equivalent wavevectors together. The modes nearest Γ also stand for the longer waves that the mesh misses, so their shares, and those of the lowest frequencies, depend on the mesh. The four-phonon rates are sampled at random, so the lifetime and share of a mode that is scattered mostly that way can be far off.", "Tunnelling between branches is in the conductivity, and is left out of the shares of the heat and of the medians.", "The heat capacity and the diffusivity too are the vibrations' alone.", "Wavevectors q are in the reciprocal axes of the conventional cell.", "The remaining notes are on the crystal's structure and ground state.", "r²SCAN can choose the wrong magnetic order, or give one to a crystal that really has none."], "caution": "The crystal's structure or ground state is in some doubt; see the notes after the results.", "values": {"conductivity_W_per_m_K": 2.8, "conductivity_by_axis_W_per_m_K": {"a": 1.7, "b": 5.2, "c": 1.4}, "principal_conductivities_W_per_m_K": [1.4, 1.8, 5.2], "isotopically_pure_conductivity_W_per_m_K": 2.8, "conductivity_in_100_nm_grains_W_per_m_K": 2.4, "conductivity_by_axis_within_one_100_nm_grain_W_per_m_K": {"a": 1.4, "b": 4.6, "c": 1.1}, "frequency_below_which_heat_is_carried_in_100_nm_grains_cm-1": {"50%": 115, "90%": 214}, "percent_of_heat_by_the_lowest_three_branches_in_100_nm_grains": 28, "lattice_thermal_diffusivity_mm2_per_s": 1.3, "isochoric_heat_capacity_MJ_per_m3_K": 2.12, "heat_carriers": {"median_free_path_nm": 7.0, "median_speed_km_per_s": 2.5, "median_lifetime_ps": 2.9, "percent_of_heat_capacity_that_carries_half_the_heat": 3.4}, "heat_carriers_along_the_best_direction": {"median_speed_km_per_s": 2.1, "median_lifetime_ps": 2.6, "percent_of_heat_capacity_that_carries_half_the_heat": 4.2}, "heat_carriers_along_the_worst_direction": {"median_speed_km_per_s": 1.7, "median_lifetime_ps": 7.3, "percent_of_heat_capacity_that_carries_half_the_heat": 0.27}, "frequency_below_which_heat_is_carried_cm-1": {"50%": 102, "90%": 203}, "percent_of_heat_by_frequency_cm-1": {"0 to 50": 30, "50 to 100": 19, "100 to 150": 27, "150 to 200": 13, "200 to 250": 5, "250 to 300": 2, "over 300": 4}, "percent_of_heat_by_branch": {"1": 12, "2": 13, "3": 12, "4": 7, "5": 7, "6": 8, "7 to 42": 41}, "modes_that_carry_the_most_heat": [{"branch": 3, "at": "q = (0, 0, 1/7)", "equivalent_wavevectors": 2, "frequency_cm-1": 30, "speed_km_per_s": 5.4, "lifetime_ps": 25, "percent_of_heat": 2.3}, {"branch": 2, "at": "q = (0, 1/15, 1/7)", "equivalent_wavevectors": 4, "frequency_cm-1": 29, "speed_km_per_s": 3.3, "lifetime_ps": 27, "percent_of_heat": 1.8}, {"branch": 3, "at": "q = (0, 1/15, 0)", "equivalent_wavevectors": 2, "frequency_cm-1": 39, "speed_km_per_s": 5.8, "lifetime_ps": 13, "percent_of_heat": 1.6}, {"branch": 2, "at": "q = (1/3, 1/15, 0)", "equivalent_wavevectors": 4, "frequency_cm-1": 31, "speed_km_per_s": 3.2, "lifetime_ps": 21, "percent_of_heat": 1.4}, {"branch": 1, "at": "q = (0, 1/15, 1/7)", "equivalent_wavevectors": 4, "frequency_cm-1": 25, "speed_km_per_s": 2.9, "lifetime_ps": 21, "percent_of_heat": 1.1}, {"branch": 3, "at": "q = (0, 1/15, 1/7)", "equivalent_wavevectors": 4, "frequency_cm-1": 48, "speed_km_per_s": 5.1, "lifetime_ps": 6.7, "percent_of_heat": 1.1}, {"branch": 3, "at": "q = (1/3, 0, 0)", "equivalent_wavevectors": 2, "frequency_cm-1": 34, "speed_km_per_s": 5.0, "lifetime_ps": 11, "percent_of_heat": 1.0}, {"branch": 2, "at": "q = (1/3, 0, −1/7)", "equivalent_wavevectors": 2, "frequency_cm-1": 22, "speed_km_per_s": 2.9, "lifetime_ps": 36, "percent_of_heat": 1.0}], "heat_capacity_weighted_anharmonic_linewidth_percent_of_frequency": 2.2, "cubic_forces_at_classical_thermal_displacements_percent_of_harmonic": 23, "four_phonon_percent_of_heat_carrying_phonons_scattering": 17, "tunnelling_percent_of_conductivity": 9}, "structure": {"cell": {"a": 18.008, "b": 3.501, "c": 8.736, "beta": 105.38}, "sites": [["Rb", "2a", 0, 0, 0], ["Cr", "2d", 0, 0.5, 0.5], ["Cr", "4i", 0.1607, 0, 0.481], ["Cr", "4i", 0.2051, 0, 0.8331], ["S", "4i", 0.0761, 0, 0.6496], ["S", "4i", 0.2605, 0, 0.3414], ["S", "4i", 0.3281, 0, 0.015], ["S", "4i", 0.4126, 0, 0.6665]], "relaxed_in": "r²SCAN", "starting_structure": "a measured one from the Crystallography Open Database"}, "ground_state": {"method": "r²SCAN", "program": "dft", "energy_above_hull_meV_per_atom": 0, "magnetic_order": "antiferromagnetic"}, "notes_on_the_results": {"notes": ["The direction of the lowest principal value lies 19° from c.", "The conductivity would be 27% higher without four-phonon scattering, and 1% lower in the relaxation-time approximation.", "Our own correction for the longest sound waves, which phono3py's mesh samples poorly, gives 8% of the conductivity.", "The grains' walls are taken to scatter every phonon. The conductivity in grains includes 0.25 W/(m K) of tunnelling, which was calculated again with the walls' scattering added to the modes' widths. The values by axis within one grain include tunnelling.", "Tunnelling isn't calculated again for the mean values without four-phonon scattering and with one isotope of each element, but is held at 0.25 W/(m K).", "By the fitted force constants, the lowest optical mode at Γ is 55 cm⁻¹, moving the atoms mostly along a, with 83% of its kinetic energy on Rb; and the lowest mode of the waves that double the cell, at q = (1/2, 1/2, 1/2), is 35 cm⁻¹, moving the atoms mostly along a, with 100% of its kinetic energy on Rb. Under 40 cm⁻¹ the fit can be off by tens of cm⁻¹, and can hide a weak instability. A mode can be low because its atoms are heavy, so these shares needn't show which atom is held most loosely.", "A separate calculation of its harmonic spectrum, by frozen waves, found no imaginary mode at its own wavevectors.", "The remaining notes are on the crystal's structure and ground state.", "Without a U, the gap in r²SCAN of a compound with moments on an open d shell can be several times too narrow."]}, "run_times": {"this_property": ["Drawing of randomly displaced supercells: 2 s on 4 vCPUs (Intel Xeon).", "r²SCAN single point, 54 runs (spin-polarised): from 31 s (84 atoms, 5 k-points) to 2.8 min (140 atoms, 12 k-points) on 16 vCPUs (AMD EPYC), summing to 71 min.", "PBEsol+U single point, 2 runs (28 atoms, spin-polarised): 9 s (40 k-points) and 20 s (96 k-points) on 16 vCPUs (AMD EPYC).", "PBEsol+U relaxation (28 atoms, 40 k-points, spin-polarised, 5 steps): 13 s on 16 vCPUs (AMD EPYC).", "PBEsol+U single point with band energies, 2 runs (28 atoms, 96 k-points, spin-polarised): 33 s (bands at 33 k-points) and 34 s (bands at 34 k-points) on 16 vCPUs (AMD EPYC).", "PBEsol+U DFPT permittivity and Born charges with their ground state (28 atoms, 54 k-points, further k-points of its own for the field's response, spin-polarised): 2.6 min on 16 vCPUs (AMD EPYC).", "phono3py and FourPhonon, phonon Boltzmann transport with three-phonon scattering and randomly sampled four-phonon processes, after a fit of force constants to given forces (14 atoms, 630 three-phonon q-points): 6.6 min on 16 vCPUs (Intel Xeon).", "Together these used 22 vCPU-hours."]}}